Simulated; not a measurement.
{"formula": "VMo3Rh6", "space_group": "P2_1/m", "property": "plasma frequency and Fermi velocity", "method": {"name": "r²SCAN", "program": "The DFT code and BoltzTraP2 26.3.1", "known_error": "In our tests on 28 metals, its plasma frequencies missed the measured ones by 13% in the median and were mostly too high, most of all in the magnets Fe and FeSn, at 1.7 and 2.6 times the measured."}, "notes": ["BoltzTraP2 interpolated the bands from 11592 irreducible k-points. The sums over the Fermi surface are at 300 K, without spin–orbit coupling. The plasma frequency is Drude's, unscreened. All electrons are taken to have one mean free path λ, which isn't calculated. Correlations that make electrons heavier are left out.", "These are the figures of the magnetic order that is given, and can change much with that order.", "The remaining notes are on the crystal's structure and ground state.", "r²SCAN can give a metal moments that are too large, or that the real one lacks, and can choose the wrong order."], "caution": "The crystal's structure or ground state is in some doubt; see the notes after the results.", "values": {"plasma_frequency_eV": 3.24, "rms_fermi_velocity_1e5_m_per_s": 2.92, "resistivity_times_mean_free_path_1e-16_ohm_m2": 15.5, "lowest_plasma_frequency_eV": 2.53, "highest_plasma_frequency_eV": 3.71, "resistivity_times_mean_free_path_along_best_axis_1e-16_ohm_m2": 11.7, "resistivity_times_mean_free_path_along_worst_axis_1e-16_ohm_m2": 24.6, "spin_polarisation_of_current_percent": 16}, "structure": {"cell": {"a": 7.228, "b": 4.36, "c": 9.442, "beta": 108.55}, "sites": [["V", "2e", 0.0969, 0.25, 0.0715], ["Mo", "2e", 0.3048, 0.25, 0.8701], ["Mo", "2e", 0.702, 0.25, 0.4673], ["Mo", "2e", 0.9026, 0.25, 0.2643], ["Rh", "2e", 0.103, 0.25, 0.5676], ["Rh", "2e", 0.3008, 0.25, 0.3653], ["Rh", "2e", 0.4988, 0.25, 0.1691], ["Rh", "2e", 0.5001, 0.25, 0.6685], ["Rh", "2e", 0.7068, 0.25, 0.9676], ["Rh", "2e", 0.9044, 0.25, 0.7707]], "relaxed_in": "r²SCAN", "starting_structure": "a calculated one from the Alexandria database"}, "ground_state": {"method": "r²SCAN", "program": "dft", "energy_above_hull_meV_per_atom": 19, "magnetic_order": "ferromagnetic", "kind_of_order_is_decided_in_this_method": false}, "notes_on_the_results": {"notes": ["The plasma frequency is 3.71 eV along b, 3.35 at 5° from [10−1] and 2.53 at 21° from [101], with a root mean square of 3.24.", "The resistivity times λ is 11.7 × 10⁻¹⁶ Ω m² along b, 14.9 at 7° from [10−1] and 24.6 at 23° from [101], with a harmonic mean of 15.5.", "The mean plasma frequency is 2.46 eV for the majority spin and 2.10 eV for the minority spin, which add in squares. In these sums the two spins have 0.34 and 0.32 states per eV and atom, with root-mean-square velocities of 3.09 and 2.73 × 10⁵ m/s. With one relaxation time, the current's spin polarisation is 16%, in favour of the majority spin.", "The remaining notes are on the crystal's structure and ground state.", "The magnetic order is undecided, since the lowest states are too close to rank with confidence."]}, "run_times": {"this_property": ["r²SCAN single point with band energies, 71 runs (20 atoms, 336 k-points, spin-polarised): from 77 s (bands at 295 k-points) to 5.2 min (bands at 160 k-points) on 16 vCPUs, summing to 3.1 h.", "BoltzTraP2, band interpolation and Boltzmann transport, 4 runs (20 atoms, 25 bands): from 5 s (198 irreducible k-points) to 14 s (1,492 irreducible k-points) on 4 vCPUs (Intel Xeon), summing to 33 s.", "BoltzTraP2, band interpolation and Boltzmann transport, 2 runs (20 atoms, 25 bands): 57 s (4,139 irreducible k-points) and 7.3 min (11,592 irreducible k-points) on 32 vCPUs (AMD EPYC).", "Together these used 54 vCPU-hours."]}}